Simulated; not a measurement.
{"formula": "LiMnS2", "space_group": "Pnnm", "property": "band gap", "method": {"name": "HSE06, without phonons or spin–orbit coupling", "program": "dft", "known_error": "In our tests on 44 magnetic insulators of 3d metals, HSE06 missed the measured gap, mostly an edge of absorption, by 0.7 eV on average, and was usually too wide."}, "notes": ["Whether the gap is direct is judged in the zone of the magnetic cell, which is twice as large as the crystal's primitive cell and folds its bands.", "The remaining notes are on the crystal's structure and ground state.", "r²SCAN can choose the wrong magnetic order, or give one to a crystal that really has none."], "structure": {"cell": {"a": 6.028, "b": 6.381, "c": 3.382}, "sites": [["Li", "2a", 0, 0, 0], ["Mn", "2d", 0, 0.5, 0.5], ["S", "4g", 0.212, 0.3425, 0]], "relaxed_in": "r²SCAN", "starting_structure": "a calculated one, made by putting other elements into a structure from the Materials Project or the Crystallography Open Database and relaxing it with the learned potential PET-OMat"}, "values": {"band_gap_eV": 1.51, "gap_type": "indirect", "least_direct_gap_eV": 1.92}, "ground_state": {"method": "r²SCAN", "program": "dft", "energy_above_hull_meV_per_atom": 0, "band_gap_eV": 1.09, "magnetic_order": "antiferromagnetic"}, "run_times": {"this_property": ["HSE06 single point with band energies, 2 runs (16 atoms, 3×3×3 k-mesh, bands at 6 k-points, spin-polarised): 51 to 74 s each on 16 vCPUs (Intel Xeon).", "PBEsol+U single point, 2 runs (16 atoms, 3×3×3 k-mesh, spin-polarised): 12 to 16 s each on 4 vCPUs (Intel Xeon).", "PBEsol+U search for the lowest filling of the orbitals (16 atoms, 3×3×3 k-mesh, spin-polarised, light settings): 25 s on 4 vCPUs (Intel Xeon).", "Together these used 37 vCPU-minutes."]}}